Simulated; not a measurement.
{"formula": "Tb3Si2S8I", "space_group": "C2/c", "property": "dielectric response", "method": {"name": "r²SCAN perturbation theory, at 0 K", "program": "our DFT code", "known_error": "In our tests against measurements, in r²SCAN, electronic permittivities of main-group and closed-shell compounds were typically 4% too high (65 crystals), and static ones under 20 were 4% off (85, mostly measured at room temperature), but no tested crystal had 4f in the core without being an oxide."}, "notes": ["The indices and the reflectance, at normal incidence, hold well below the gap and above the vibrations, and the polarisability is by Clausius and Mossotti's relation. A single permittivity is a mean over directions, and the single index and the reflectance follow from the mean electronic permittivity. The principal indices are listed lowest first, and the birefringence is their spread.", "Tensors have x along a and y in the plane of a and b, and a Born tensor is that of the atom at its site's listed position, with a row for each direction of the field. An element's sites are numbered in the structure's order.", "The listed frequencies are harmonic, at Γ and transverse, with each degenerate set given once. Stability away from Γ wasn't calculated.", "The values leave out spin–orbit coupling.", "The remaining notes are on the crystal's structure and ground state.", "Tb is calculated as trivalent, with its 4f electrons held in the core, so their moment and levels are left out. Its PAW file is pslibrary's, regenerated with an added f projector that was set by agreement with VASP.", "The gap in r²SCAN is usually too narrow, but the 4f levels that are left out, above all Pr's and Tb's, can really lie inside a wide gap, and make the real one narrower still.", "With spin–orbit coupling a gap in r²SCAN is usually too narrow, so it needn't be nearer the real one than the gap without.", "The ground state's values with spin–orbit coupling are our DFT code's without it, plus the changes that VASP finds in r²SCAN, since our DFT code can't add it with our PAW files that hold 4f electrons in the core."], "caution": "The crystal's structure or ground state is in some doubt; see the notes after the results.", "values": {"static_permittivity": 15.1, "electronic_permittivity": 6.09, "ionic_permittivity": 9.02, "refractive_index": 2.47, "principal_refractive_indices": [2.453, 2.465, 2.487], "birefringence": 0.034, "reflectance_below_the_gap": 0.179, "electronic_polarisability_Å3_per_formula_unit": 47.6, "static_permittivity_tensor": [[14.9, 0, -0.7], [0, 12.9, 0], [-0.7, 0, 17.6]], "electronic_permittivity_tensor": [[6.09, 0, -0.04], [0, 6.02, 0], [-0.04, 0, 6.17]], "born_charges_e": [{"site": "Tb1", "mean": 3.94, "tensor": [[4.59, 0, 0.06], [0, 3.19, 0], [0.08, 0, 4.03]]}, {"site": "Tb2", "mean": 3.97, "tensor": [[3.65, 0.31, -0.08], [0.16, 4.32, 0.32], [-0.24, 0.03, 3.95]]}, {"site": "Si", "mean": 2.76, "tensor": [[2.33, 0.01, -0.2], [-0.3, 2.56, 0.25], [-0.02, 0.24, 3.4]]}, {"site": "S1", "mean": -2.0, "tensor": [[-1.93, -0.01, -0.34], [-0.08, -1.81, -0.07], [-0.36, -0.15, -2.26]]}, {"site": "S2", "mean": -1.98, "tensor": [[-1.81, -0.11, 0.13], [-0.13, -2.35, -0.59], [0.15, -0.48, -1.78]]}, {"site": "S3", "mean": -2.03, "tensor": [[-1.88, -0.3, 0.23], [-0.27, -1.7, 0.43], [0.26, 0.46, -2.52]]}, {"site": "S4", "mean": -1.97, "tensor": [[-1.61, -0.31, 0.05], [-0.33, -1.76, 0.1], [0.06, 0.16, -2.53]]}, {"site": "I", "mean": -1.44, "tensor": [[-2.08, 0, 0.35], [0, -1.69, 0], [0.23, 0, -0.55]]}], "infrared_active_frequencies_cm-1": [47, 57, 63, 69, 76, 98, 100, 105, 108, 126, 127, 131, 132, 138, 153, 156, 167, 168, 184, 197, 198, 219, 238, 240, 248, 256, 260, 270, 274, 285, 290, 411, 422, 526, 536, 540, 547, 557, 577], "permittivity_that_each_adds": [1.11, 0.36, 0.39, 1.41, 0.03, 0.04, 0.19, 0.24, 0.52, 0.07, 0.89, 0.58, 0.49, 0.49, 0.17, 0.18, 0.31, 0.05, 0.01, 0.17, 0.03, 0.01, 0.09, 0.04, 0.06, 0.12, 0.11, 0.13, 0.0, 0.2, 0.01, 0.0, 0.01, 0.08, 0.1, 0.12, 0.08, 0.13, 0.01], "other_optical_frequencies_cm-1": [44, 51, 53, 64, 72, 75, 79, 85, 87, 98, 113, 115, 129, 129, 142, 146, 151, 163, 163, 172, 181, 181, 204, 209, 212, 213, 237, 242, 274, 281, 287, 290, 302, 306, 415, 415, 524, 540, 542, 550, 554, 558], "highest_polar_longitudinal_frequency_cm-1": 584}, "structure": {"cell": {"a": 15.743, "b": 7.649, "c": 10.665, "beta": 99.41}, "sites": [["Tb", "4e", 0, 0.1143, 0.25], ["Tb", "8f", 0.2014, 0.3745, 0.6802], ["Si", "8f", 0.158, 0.0383, 0.0241], ["S", "8f", 0.0682, 0.1641, 0.5319], ["S", "8f", 0.1432, 0.2514, 0.1442], ["S", "8f", 0.147, 0.0982, 0.829], ["S", "8f", 0.2178, 0.4332, 0.4131], ["I", "4e", 0, 0.5199, 0.25]], "relaxed_in": "r²SCAN", "starting_structure": "a measured one from the Crystallography Open Database"}, "ground_state": {"method": "r²SCAN", "program": "our DFT code", "energy_above_hull_meV_per_atom": 13, "magnetic_order_without_4f_moments": "none"}, "notes_on_the_results": {"notes": ["Of the 9.02 that the ions add to the mean permittivity, 1.41 comes from the vibration at 69 cm⁻¹ (kinetic energy 56% I and 40% Tb), 1.11 from that at 47 cm⁻¹ (54% I and 39% Tb) and 0.89 from that at 127 cm⁻¹ (69% S and 18% Tb). The polar vibrations' mean frequency, weighted by what each adds and taken over inverse squares, is 84 cm⁻¹.", "The lowest optical vibration's kinetic energy is 60% I and 32% Tb, and the highest one's 63% Si and 37% S.", "The structure's symmetry forbids piezoelectricity.", "The remaining notes are on the crystal's structure and ground state.", "The ground state's band edges weren't searched for again with spin–orbit coupling, so its gap with that may be too wide."]}, "run_times": {"this_property": ["Our DFT code, r²SCAN DFPT Γ-point phonons, permittivity and Born charges with their ground state (28 atoms, 30 k-points, 240-point k-mesh for the field's response in a reduced basis): 29 min on 16 vCPUs (AMD EPYC)."]}}